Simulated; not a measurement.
{"material": "amorphous SiO₂/largely crystalline HfO₂ with an oxide layer of 50% La and 50% Nb", "family": "dipole layers between amorphous silica and largely crystalline hafnia", "design": {"dopant": "La", "codopant": "Nb", "share": 50}, "added_cations_1e14_per_cm2": {"La": 3.63, "Nb": 3.63}, "method": "Learned potentials made this structure. NEP89 quenched the two films, and PET-MAD relaxed them, and then, with every mass set to 25 u, melted the middle of the stack at 5000 K, held it at 3200 K for 4.5 ps, cooled it to 1400 K in 9 ps and then to 100 K, and relaxed it. r²SCAN at 500 eV (PAW, Γ point, dipole correction) then relaxed it for up to 12 steps, towards 0.12 eV/Å. Atoms tagged 0 stayed where the potentials put them, and those tagged 2 moved as one body. The undoped stacks' and crystalline oxides' values were calculated beforehand in the DFT code, with the same PAW files. A threshold shift is the vacuum step of a blank, which is the same stack with a layer of HfO₂, less this stack's.", "check_against_measurements": "This method missed its check: for six elements, differences between mean shifts were 0.32 V off, where 0.25 was allowed and predicting no change gives 0.44. That supports a large change's direction, and not its size. The other quantities are unchecked. No measured shift was compared for Nb.", "limits": "There is no silicon channel, gate metal or fixed charge, and the layer was put at the interface by hand. The potentials have no explicit long-range electrostatics. PET-MAD's energies favour large dipoles more than r²SCAN's do, so it probably exaggerates differences between layers. The slab's free faces can set its gap. The melt's height is fixed by an assumed volume for each oxide, which the added thickness mostly repeats.", "note": "This is one small glass. Its step scatters from glass to glass by 0.6 to 1.2 V, depending on the layer, so only the mean of many is a prediction. A state's shares are as the DFT code divides it among the atoms, and another division would give other shares.", "zero_of_the_shifts": "The blank only adds HfO₂ to HfO₂, which should shift nothing, yet its vacuum step lies 0.26 ± 0.05 V from that of the stack with no layer, for an unknown cause. So the zero of these shifts is unsure by about that much, and those from the blank were mostly more negative than the measured ones.", "threshold_shift_of_all_cells_V": {"mean": -0.347, "standard_error": 0.067, "cells": 127, "mean_from_the_stack_with_no_layer": -0.077}, "r2SCAN": {"vacuum_step_hafnia_less_silica_eV": -0.681, "slab_gap_eV": 3.183, "highest_filled_state_shares": {"Si": 0.0, "O": 0.94, "Hf": 0.03, "La": 0.02, "Nb": 0.0}, "lowest_empty_state_shares": {"Si": 0.01, "O": 0.37, "Hf": 0.09, "La": 0.04, "Nb": 0.48}, "threshold_shift_V": -0.859, "largest_force_left_eV_per_angstrom": 0.039, "dopants": {"La": {"effective_coordination_number": 5.81, "oxygen_bond_angstrom": 2.444, "share_of_its_oxygens_on_Si": 0.32, "share_of_its_oxygens_on_Hf": 0.55}, "Nb": {"effective_coordination_number": 5.09, "oxygen_bond_angstrom": 1.934, "share_of_its_oxygens_on_Si": 0.32, "share_of_its_oxygens_on_Hf": 0.59}}, "Si_O_Si_bridges": 42, "oxygens_on_one_Si": 12, "O_O_bonds": 0}, "structure_from_the_learned_potentials": {"cell_angstrom": [10.5, 10.5, 30.0], "elements": "Si O Si O O O O Si Si Si O Si Si O O O O O Si O O O Si Si O O Si O O Si Si O Si O O O O O Si O O Si O O O O O Si Si O O O O Si Si O O O O O O Si Si O O O O Si O Si O O O Hf Hf O Hf Hf O Hf Hf O O O O O O O O O Hf Hf Hf O O O O O O O Hf Hf Hf Hf O O O O Hf O O O Hf O O Hf O O O O O Hf O O O O O Hf O O O O Hf O Hf Hf Hf Hf O O O O O Hf La O Nb O O O O La Nb O O O O O O O Nb O Nb O La O O La", "tags": "111110010000110110011101010101100001001110000101001011000001110010111011222111211211211111222111121211121212111112122212112122121112111112111221111111111111111111111111", "positions_angstrom": [[6.427, 7.031, 9.655], [7.77, 4.68, 17.25], [2.354, 5.291, 11.679], [3.45, 3.379, 14.734], [7.218, 0.481, 9.888], [4.228, 0.771, 6.078], [3.615, 0.023, 8.433], [0.369, 5.337, 9.778], [8.544, 1.323, 6.194], [1.654, 8.799, 6.699], [7.317, 7.693, 6.176], [6.32, 3.353, 6.231], [7.22, 7.575, 12.458], [6.946, 3.279, 10.364], [10.498, 6.438, 8.62], [7.044, 9.209, 12.026], [5.91, 7.358, 13.365], [3.289, 8.769, 6.53], [4.272, 9.977, 7.048], [6.396, 8.636, 9.577], [9.416, 6.638, 15.738], [1.646, 1.515, 15.512], [1.027, 1.058, 5.91], [5.822, 3.1, 9.212], [3.034, 5.487, 8.095], [4.679, 2.14, 9.832], [7.544, 6.204, 6.818], [7.195, 6.717, 11.064], [8.376, 9.32, 8.059], [4.558, 1.444, 11.271], [6.687, 3.208, 11.986], [3.107, 3.1, 7.205], [0.102, 6.146, 7.04], [7.594, 2.522, 5.646], [7.888, 10.376, 5.779], [9.748, 4.739, 10.769], [9.104, 5.886, 6.511], [1.35, 9.315, 8.24], [0.398, 0.666, 11.091], [9.731, 0.015, 10.096], [1.359, 6.177, 10.779], [2.081, 4.222, 7.74], [1.308, 1.248, 7.515], [0.946, 4.78, 6.732], [2.177, 1.953, 5.132], [10.433, 2.186, 11.318], [8.712, 1.345, 7.839], [6.397, 9.812, 10.635], [7.343, 9.203, 6.779], [6.665, 4.953, 6.238], [5.932, 4.43, 12.644], [1.139, 9.95, 5.652], [8.14, 2.995, 12.661], [4.07, 5.46, 9.337], [8.544, 0.18, 8.963], [5.803, 9.532, 7.17], [6.145, 2.661, 7.709], [0.892, 7.412, 6.39], [7.179, 6.339, 8.397], [8.228, 1.499, 15.615], [1.19, 4.048, 9.119], [2.349, 7.255, 13.929], [2.012, 0.276, 8.627], [4.918, 3.121, 5.394], [3.518, 4.782, 10.702], [10.025, 1.533, 5.55], [1.728, 0.64, 10.145], [9.702, 6.65, 14.157], [5.284, 4.557, 8.887], [3.613, 2.255, 5.905], [4.803, 6.843, 9.684], [9.66, 5.176, 13.541], [1.984, 9.623, 23.019], [8.99, 7.952, 24.15], [0.251, 5.515, 22.541], [9.294, 4.385, 19.165], [9.067, 2.594, 22.005], [10.192, 1.941, 15.957], [9.0, 4.526, 23.047], [2.209, 2.453, 13.585], [5.598, 7.954, 20.541], [7.241, 6.707, 24.278], [5.384, 2.874, 19.844], [7.276, 1.078, 21.637], [5.489, 1.56, 23.724], [3.366, 3.302, 17.654], [5.911, 9.823, 15.8], [7.316, 8.982, 20.584], [1.767, 4.582, 19.471], [3.712, 1.141, 21.686], [3.732, 0.224, 23.557], [7.233, 0.224, 23.568], [5.488, 7.96, 24.143], [9.668, 9.37, 19.74], [3.68, 3.701, 21.402], [1.9, 9.112, 16.026], [3.219, 1.803, 12.008], [3.743, 9.146, 24.86], [3.24, 6.869, 15.204], [8.991, 1.556, 23.74], [9.762, 5.489, 17.444], [3.834, 4.371, 19.237], [2.984, 0.092, 19.667], [3.751, 5.518, 22.54], [3.835, 6.216, 20.6], [1.99, 1.56, 23.722], [7.23, 6.318, 20.624], [1.98, 7.053, 22.343], [7.292, 3.533, 19.151], [1.892, 1.859, 19.939], [3.535, 0.366, 17.794], [2.064, 8.837, 19.207], [1.956, 2.575, 21.961], [5.501, 4.532, 23.037], [0.128, 3.697, 17.004], [0.23, 0.222, 23.567], [5.482, 7.052, 22.337], [3.741, 6.705, 24.28], [0.725, 7.248, 13.953], [0.236, 9.142, 24.868], [8.484, 7.071, 18.296], [8.124, 0.19, 19.707], [7.23, 9.145, 24.868], [0.109, 6.443, 20.638], [2.0, 4.53, 23.038], [0.241, 6.701, 24.286], [7.31, 3.658, 21.327], [7.256, 5.516, 22.539], [0.245, 3.642, 21.394], [4.518, 9.523, 20.228], [3.319, 6.254, 18.192], [5.49, 9.625, 23.008], [3.595, 1.889, 16.403], [0.612, 6.856, 18.022], [0.333, 2.954, 19.09], [8.89, 7.538, 20.335], [5.448, 2.64, 21.856], [1.987, 7.955, 24.148], [7.153, 1.675, 18.395], [0.022, 1.244, 17.818], [0.227, 1.215, 21.862], [8.994, 7.049, 22.342], [8.984, 9.619, 23.022], [1.903, 6.732, 19.651], [5.033, 9.6, 13.695], [1.595, 4.088, 12.426], [1.539, 10.129, 14.52], [10.303, 10.355, 15.267], [0.135, 2.721, 13.98], [5.894, 6.658, 16.125], [8.613, 7.504, 13.279], [3.838, 8.151, 17.142], [6.748, 6.317, 17.683], [5.552, 1.98, 16.223], [3.011, 6.206, 12.842], [5.831, 1.821, 12.246], [4.902, 10.316, 11.118], [2.719, 8.764, 13.47], [5.793, 4.976, 18.664], [3.338, 0.573, 14.364], [6.924, 0.717, 16.625], [5.739, 7.686, 18.565], [9.861, 3.649, 12.402], [7.969, 9.968, 17.766], [4.934, 5.277, 14.447], [0.841, 0.158, 12.6], [9.089, 2.024, 19.984], [10.381, 9.132, 17.468]]}, "structure_after_r2SCAN": {"cell_angstrom": [10.5, 10.5, 30.0], "elements": "Si O Si O O O O Si Si Si O Si Si O O O O O Si O O O Si Si O O Si O O Si Si O Si O O O O O Si O O Si O O O O O Si Si O O O O Si Si O O O O O O Si Si O O O O Si O Si O O O Hf Hf O Hf Hf O Hf Hf O O O O O O O O O Hf Hf Hf O O O O O O O Hf Hf Hf Hf O O O O Hf O O O Hf O O Hf O O O O O Hf O O O O O Hf O O O O Hf O Hf Hf Hf Hf O O O O O Hf La O Nb O O O O La Nb O O O O O O O Nb O Nb O La O O La", "tags": "111110010000110110011101010101100001001110000101001011000001110010111011222111211211211111222111121211121212111112122212112122121112111112111221111111111111111111111111", "positions_angstrom": [[6.4, 7.065, 9.626], [7.386, 4.832, 17.205], [2.318, 5.342, 11.669], [3.309, 3.46, 14.707], [7.199, 0.51, 9.856], [4.228, 0.771, 6.078], [3.615, 0.023, 8.433], [0.355, 5.334, 9.765], [8.544, 1.323, 6.194], [1.654, 8.799, 6.699], [7.317, 7.693, 6.176], [6.32, 3.353, 6.231], [7.105, 7.639, 12.432], [6.89, 3.317, 10.374], [10.498, 6.438, 8.62], [6.942, 9.264, 11.993], [5.787, 7.432, 13.328], [3.289, 8.769, 6.53], [4.272, 9.977, 7.048], [6.364, 8.672, 9.544], [9.182, 6.649, 15.655], [1.479, 1.587, 15.521], [1.027, 1.058, 5.91], [5.798, 3.131, 9.201], [3.034, 5.487, 8.095], [4.619, 2.2, 9.793], [7.544, 6.204, 6.818], [7.115, 6.754, 11.055], [8.376, 9.32, 8.059], [4.483, 1.504, 11.23], [6.645, 3.226, 11.999], [3.107, 3.1, 7.205], [0.102, 6.146, 7.04], [7.594, 2.522, 5.646], [7.888, 10.376, 5.779], [9.702, 4.739, 10.71], [9.104, 5.886, 6.511], [1.35, 9.315, 8.24], [0.37, 0.674, 11.072], [9.709, 0.008, 10.094], [1.326, 6.203, 10.748], [2.081, 4.222, 7.74], [1.308, 1.248, 7.515], [0.946, 4.78, 6.732], [2.177, 1.953, 5.132], [10.458, 2.206, 11.283], [8.712, 1.345, 7.839], [6.338, 9.862, 10.59], [7.343, 9.203, 6.779], [6.665, 4.953, 6.238], [5.962, 4.459, 12.714], [1.139, 9.95, 5.652], [8.109, 2.913, 12.605], [4.063, 5.485, 9.337], [8.544, 0.18, 8.963], [5.803, 9.532, 7.17], [6.145, 2.661, 7.709], [0.892, 7.412, 6.39], [7.179, 6.339, 8.397], [8.026, 1.72, 15.605], [1.194, 4.05, 9.118], [2.188, 7.274, 13.936], [2.012, 0.276, 8.627], [4.918, 3.121, 5.394], [3.522, 4.847, 10.726], [10.025, 1.533, 5.55], [1.71, 0.622, 10.142], [9.544, 6.662, 14.093], [5.273, 4.587, 8.864], [3.613, 2.255, 5.905], [4.776, 6.886, 9.624], [9.485, 5.198, 13.45], [1.571, 9.76, 22.983], [8.577, 8.088, 24.113], [-0.162, 5.652, 22.505], [8.906, 4.499, 19.109], [8.656, 2.729, 21.97], [10.001, 2.07, 15.91], [8.586, 4.662, 23.01], [2.119, 2.494, 13.559], [5.193, 8.089, 20.52], [6.827, 6.843, 24.241], [4.983, 3.001, 19.807], [6.876, 1.227, 21.608], [5.075, 1.696, 23.688], [3.011, 3.433, 17.631], [5.708, 10.048, 15.679], [6.902, 9.137, 20.53], [1.369, 4.73, 19.438], [3.304, 1.276, 21.652], [3.318, 0.36, 23.52], [6.819, 0.36, 23.532], [5.074, 8.097, 24.107], [9.291, 9.504, 19.732], [3.274, 3.839, 21.369], [1.593, 9.148, 16.001], [3.147, 1.857, 11.972], [3.329, 9.282, 24.823], [2.999, 6.827, 15.235], [8.577, 1.692, 23.703], [9.418, 5.6, 17.413], [3.44, 4.52, 19.218], [2.587, 0.229, 19.628], [3.338, 5.655, 22.503], [3.43, 6.359, 20.577], [1.576, 1.696, 23.685], [6.833, 6.463, 20.578], [1.566, 7.189, 22.306], [6.888, 3.669, 19.111], [1.518, 2.01, 19.915], [3.271, 0.495, 17.798], [1.655, 8.996, 19.116], [1.548, 2.717, 21.935], [5.088, 4.669, 23.0], [-0.195, 3.828, 16.975], [-0.184, 0.358, 23.53], [5.068, 7.188, 22.301], [3.327, 6.841, 24.244], [0.57, 7.232, 13.899], [-0.177, 9.278, 24.832], [8.139, 7.218, 18.257], [7.754, 0.325, 19.676], [6.817, 9.281, 24.832], [-0.301, 6.581, 20.599], [1.586, 4.666, 23.002], [-0.172, 6.837, 24.25], [6.906, 3.806, 21.279], [6.842, 5.652, 22.503], [-0.164, 3.78, 21.357], [4.046, 9.605, 20.258], [2.934, 6.389, 18.188], [5.076, 9.761, 22.971], [3.375, 2.02, 16.43], [0.235, 6.994, 17.993], [-0.044, 3.08, 19.062], [8.497, 7.689, 20.31], [5.042, 2.775, 21.82], [1.573, 8.092, 24.112], [6.774, 1.794, 18.388], [-0.248, 1.363, 17.773], [-0.18, 1.353, 21.832], [8.58, 7.185, 22.305], [8.571, 9.756, 22.986], [1.497, 6.878, 19.616], [4.863, 9.669, 13.615], [1.533, 4.142, 12.39], [1.346, 10.22, 14.52], [10.089, 10.512, 15.202], [0.057, 2.794, 13.942], [5.602, 6.85, 16.116], [8.501, 7.574, 13.232], [3.51, 8.244, 17.113], [6.408, 6.466, 17.69], [5.326, 2.205, 16.237], [2.928, 6.292, 12.827], [5.741, 1.867, 12.224], [4.839, 10.381, 11.047], [2.569, 8.797, 13.537], [5.408, 5.113, 18.638], [3.151, 0.639, 14.331], [6.69, 0.914, 16.566], [5.363, 7.828, 18.551], [9.794, 3.662, 12.348], [7.681, 10.143, 17.713], [4.824, 5.337, 14.445], [0.742, 0.152, 12.584], [8.72, 2.145, 19.95], [10.05, 9.266, 17.442]]}, "run_times": ["melt and quench of 2 cells with the learned potential PET-MAD, 64 runs (168 atoms): 2,417 to 5,120 s each on 4 vCPUs (AMD EPYC, Intel Xeon).", "r²SCAN relaxation, 127 runs (168 atoms): 125 to 1,059 s each on 16 vCPUs (AMD EPYC, Intel Xeon).", "HSE06 single point, 4 runs (168 atoms): 414 to 1,059 s each on 16 vCPUs (AMD EPYC, Intel Xeon)."]}